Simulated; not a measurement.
{"formula": "BaBiO3", "space_group": "Pm-3m", "property": "phonon spectrum", "method": {"name": "harmonic phonons by finite displacements in r²SCAN", "program": "Our DFT code for the forces and phonopy 4.13 for the interpolation, with our own scripts for the force constants and sums", "known_error": "In our tests of r²SCAN, 11 of 136 crystals with a measured structure had an imaginary mode, and in 7 crystals whose lowest mode was at 20i to 73i cm⁻¹, VASP's lay within 9 cm⁻¹ of it."}, "notes": ["The force constants are from frozen waves at 6 distinct wavevectors, on a superlattice that is at least 15 Å across.", "The electrons are smeared by 0.15 eV, which weakens any anomaly that comes from the Fermi surface.", "The zone's boundary is listed only where a wave doubles the cell.", "In a metal an imaginary mode can depend on the functional: in our test on a compound without moments, one of about 70i cm⁻¹ in r²SCAN was a real 75 in PBEsol.", "The k-points can move a metal's low modes far: in our tests a denser mesh raised one by half in one metal, and made a large imaginary one real in another.", "The dispersion's lines are in the reciprocal axes of the conventional cell, and run from Γ up to the wave that doubles the primitive cell. A point with * is interpolated, which is least sure for the lowest branches, and can make a real mode imaginary.", "A negative frequency is an imaginary one.", "The vibrations are calculated without spin–orbit coupling, which can shift them with such heavy atoms."], "caution": "Some of these results are doubtful; see the notes after them.", "structure": {"cell": {"a": 4.369}, "sites": [["Ba", "1a", 0, 0, 0], ["Bi", "1b", 0.5, 0.5, 0.5], ["O", "3c", 0, 0.5, 0.5]], "relaxed_in": "r²SCAN", "starting_structure": "a calculated one from the Materials Project"}, "values": {"has_imaginary_modes": true, "most_imaginary_frequency_cm-1": -295, "most_imaginary_at": "R", "highest_frequency_cm-1": 533, "optical_frequencies_at_gamma_cm-1": [59, 59, 59, 150, 150, 150, 184, 184, 184, 439, 439, 439], "frequencies_at_zone_boundary_cm-1": {"R": [-295, -121, -121, -121, 65, 65, 65, 188, 188, 188, 275, 275, 275, 527, 527], "M": [-98, 51, 51, 56, 97, 136, 136, 198, 198, 241, 241, 286, 320, 419, 532], "X": [53, 53, 72, 72, 108, 141, 177, 182, 182, 184, 184, 324, 431, 431, 474]}, "dispersion_cm-1": {"(ζ, 0, 0)": {"ζ = 0": [0, 0, 0, 59, 59, 59, 150, 150, 150, 184, 184, 184, 439, 439, 439], "ζ = 1/8*": [25, 25, 49, 62, 62, 77, 155, 155, 156, 185, 185, 206, 428, 439, 439], "ζ = 1/4*": [42, 42, 68, 68, 85, 110, 165, 165, 167, 187, 187, 255, 425, 437, 437], "ζ = 3/8*": [51, 51, 71, 71, 102, 134, 175, 176, 176, 186, 186, 304, 433, 433, 454], "ζ = 1/2": [53, 53, 72, 72, 108, 141, 177, 182, 182, 184, 184, 324, 431, 431, 474]}, "(ζ, ζ, 0)": {"ζ = 0": [0, 0, 0, 59, 59, 59, 150, 150, 150, 184, 184, 184, 439, 439, 439], "ζ = 1/8*": [33, 37, 63, 65, 70, 81, 144, 159, 171, 186, 194, 217, 419, 434, 438], "ζ = 1/4": [50, 51, 77, 79, 80, 112, 126, 176, 189, 201, 216, 263, 371, 430, 451], "ζ = 3/8*": [-64, 52, 55, 63, 91, 129, 132, 191, 194, 218, 234, 287, 334, 422, 502], "ζ = 1/2": [-98, 51, 51, 56, 97, 136, 136, 198, 198, 241, 241, 286, 320, 419, 532]}, "(ζ, ζ, ζ)": {"ζ = 0": [0, 0, 0, 59, 59, 59, 150, 150, 150, 184, 184, 184, 439, 439, 439], "ζ = 1/8*": [41, 41, 73, 73, 73, 80, 135, 169, 169, 198, 198, 224, 409, 432, 432], "ζ = 1/4*": [55, 55, 69, 75, 80, 80, 98, 172, 172, 179, 233, 233, 340, 439, 439], "ζ = 3/8*": [-248, -94, -80, -80, 62, 62, 65, 179, 182, 182, 261, 261, 295, 491, 491], "ζ = 1/2": [-295, -121, -121, -121, 65, 65, 65, 188, 188, 188, 275, 275, 275, 527, 527]}}, "density_of_states": {"bin_width_cm-1": 40, "percent_of_modes": [1, 23, 12, 6, 18, 6, 6, 4, 3, 1, 7, 3, 3, 1], "percent_imaginary": 5.5}, "mean_frequency_cm-1": null, "zero_point_energy_meV_per_atom": null, "vibrational_entropy_J_per_K_mol_atoms": null, "isochoric_heat_capacity_J_per_K_mol_atoms": null}, "measured": ["Measured on BaBiO3 (monoclinic distorted perovskite, C2/m): highest zone-centre phonon 570 cm⁻¹ (Raman scattering).", "Measured on BaBiO3 (breathing-distorted perovskite, C2/m): highest zone-centre phonon 565 cm⁻¹ (Raman scattering)."], "ground_state": {"method": "r²SCAN", "program": "our DFT code", "energy_above_hull_meV_per_atom": 27, "magnetic_order": "none"}, "notes_on_the_results": {"notes": ["The imaginary modes weren't calculated again with more k-points, although too few can make one where the bands are steep.", "There are imaginary modes at 3 of the 6 wavevectors that were calculated. The lowest calculated mode is 295i cm⁻¹ at R. It has 100% of its kinetic energy on O. O moves furthest. So the crystal, as calculated, would distort at 0 K.", "The sums over the modes don't count as values, since they need every mode to be real. With every imaginary mode, which is 5.5% of all, taken as a real one of the same size, the sums over the zone give a mean frequency of 192 cm⁻¹, a zero-point energy of 35.6 meV per atom, and at 298 K an entropy of 34.7 and a heat capacity of 22.7 J/(K·mol of atoms).", "It's calculated as a metal, without LO–TO splitting, so if the real crystal has a gap, the top of each band of modes may be too low.", "The remaining notes are on the crystal's structure and ground state.", "The crystal lies 27 meV per atom above another structure of this formula, a measured one (COD 2100570) in space group C2/m.", "By the formula's charges, its Bi has a partly filled s shell, so in the real crystal those ions may split into two valences and open a gap. In our tests BaBiO₃, SrBiO₃ and BiO₂ were metals with one Bi site, but had gaps in lower forms with two."]}, "run_times": {"this_property": ["Our DFT code, r²SCAN single point (5 atoms, 1,024 k-points): 9 s on 4 vCPUs (AMD EPYC).", "Our DFT code, r²SCAN single point, 15 runs: from 13 s (5 atoms, 1,024 k-points) to 55 s (20 atoms, 256 k-points) on 16 vCPUs (AMD EPYC), summing to 7.2 min.", "phonopy, phonon spectrum and thermal properties from given force constants (5 atoms): 2 s on 4 vCPUs (AMD EPYC).", "phonopy, phonon density of states from given force constants (5 atoms): 2 s on 4 vCPUs (AMD EPYC).", "phonopy, phonon dispersion from given force constants (5 atoms): 2 s on 4 vCPUs (AMD EPYC).", "Together these used 1.9 vCPU-hours."]}}